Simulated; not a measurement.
{"material": "amorphous As₄₄Ge₂₀Se₃₆", "nominal_atomic_percent": {"As": 44.0, "Ge": 20.0, "Se": 36.0}, "how_its_cells_were_made": "A learned potential (a NEP) cooled 6 melts of about 100 atoms (starting temperature 1200 K) at 0.7 K/ps, under 0.3 GPa, and another, PET-MAD, annealed them. VASP, in r²SCAN+rVV10 without spin, then relaxed each glass's atoms and volume at 0 K. The melts were cooled under a load, which was chosen to bring six trial glasses near their measured densities. So fast a quench leaves more disorder than a real glass has, and the composition may really crystallise or unmix.", "cell": "Number 1 of 6. One cell's values scatter about the glass's.", "atoms_in_the_cell": {"As": 44, "Ge": 20, "Se": 36}, "structure": {"method": "A learned potential's quench, last relaxed in r²SCAN+rVV10 by our DFT code.", "cubic_cell_side_angstrom": 14.058, "positions_angstrom": {"As": [[2.4, 11.99, 9.29], [11.52, 1.72, 2.59], [6.08, 11.24, 1.87], [10.96, 8.27, 11.5], [8.87, 12.61, 0.44], [12.89, 12.67, 4.87], [11.27, 2.79, 11.73], [8.19, 6.65, 3.65], [10.11, 1.71, 13.63], [5.75, 5.58, 5.16], [1.89, 11.88, 0.07], [1.22, 12.1, 7.06], [13.66, 2.44, 1.58], [4.73, 6.8, 1.24], [0.92, 1.7, 11.75], [10.79, 2.15, 6.55], [7.25, 0.89, 8.03], [10.52, 9.91, 9.69], [3.09, 9.66, 0.31], [9.34, 8.83, 3.33], [3.93, 10.42, 2.71], [6.01, 8.51, 0.0], [3.18, 10.92, 6.13], [2.74, 8.51, 6.73], [12.09, 13.55, 1.64], [3.03, 0.23, 8.71], [12.78, 4.23, 0.2], [11.32, 11.82, 3.21], [11.11, 8.24, 7.97], [4.68, 0.99, 10.36], [8.75, 7.76, 7.24], [7.72, 1.77, 12.92], [5.15, 7.92, 11.77], [7.96, 6.99, 13.86], [12.56, 11.27, 9.71], [4.52, 11.79, 8.0], [10.64, 13.47, 12.95], [0.18, 13.06, 2.84], [7.78, 10.03, 7.5], [6.96, 13.43, 13.09], [0.23, 10.16, 11.13], [6.96, 5.76, 1.71], [8.3, 2.75, 9.26], [9.56, 4.12, 7.58]], "Ge": [[9.17, 12.3, 4.3], [5.65, 0.47, 0.87], [0.44, 3.75, 3.48], [1.77, 7.59, 3.53], [13.78, 10.39, 2.35], [4.23, 3.36, 9.85], [1.66, 4.11, 12.0], [5.98, 2.62, 6.86], [12.43, 1.1, 4.76], [8.94, 0.61, 6.27], [3.66, 4.3, 5.25], [7.57, 10.5, 3.72], [10.33, 6.13, 10.34], [9.45, 8.59, 0.92], [11.87, 5.82, 1.94], [5.68, 9.79, 8.81], [2.07, 3.87, 8.73], [3.14, 0.69, 12.26], [13.69, 10.33, 7.7], [10.17, 1.42, 10.02]], "Se": [[9.31, 10.46, 13.44], [9.91, 12.53, 6.58], [9.69, 4.61, 12.08], [2.73, 4.2, 3.06], [5.68, 4.49, 8.37], [0.76, 5.24, 10.13], [9.34, 13.4, 10.83], [0.98, 1.55, 9.31], [4.52, 7.81, 8.19], [9.81, 4.97, 2.78], [3.53, 1.52, 0.36], [11.91, 9.64, 6.21], [4.03, 4.48, 11.93], [11.55, 4.68, 8.85], [6.24, 10.01, 11.08], [11.78, 7.92, 0.83], [0.27, 2.35, 5.4], [5.18, 13.3, 2.84], [11.79, 0.93, 8.32], [7.08, 2.35, 1.15], [6.29, 9.82, 5.61], [4.49, 8.13, 3.27], [0.93, 8.44, 8.33], [1.25, 8.37, 1.13], [0.92, 5.24, 13.95], [13.33, 7.99, 11.45], [8.43, 0.48, 3.95], [13.37, 5.88, 3.82], [0.87, 9.76, 4.4], [3.83, 2.03, 6.05], [2.87, 8.32, 11.91], [8.21, 6.64, 9.34], [13.79, 11.45, 13.12], [3.38, 12.36, 12.32], [7.06, 3.57, 4.99], [1.92, 5.16, 6.74]]}}, "density": {"method": "The volume that VASP's r²SCAN+rVV10 gave after the learned potential's quench.", "known_error": "It was about 4% under the measured density in 32 chalcogenide glasses and films.", "g_per_cm3": 4.54}, "thermal_conductivity": {"method": "Calculated by the harmonic theory of Allen and Feldman, in r²SCAN+rVV10 without spin, by our plane-wave PAW DFT code. That relaxed the cell's atoms again at its volume, to 0.003 eV/Å, and found its force constants by perturbation theory, at 300 eV and Γ. They were interpolated to 4×4×4 wavevectors, with the long-ranged forces of the Born charges. A mode's diffusivity sums its couplings to the others by the heat flux, and we gave that sum's delta function a Gaussian's standard deviation of 0.45 meV, which is four spacings of the lower half of the modes. The modes have Bose–Einstein statistics, and the structure is frozen at every temperature. Anharmonicity, the long free paths of sound waves, any electrons' heat and a film's interfaces are left out.", "known_error": "It usually reads low, and it failed its check on changes. For about 35 chalcogenide glasses and films at room temperature, it gave a median of about 0.75 of the measured value, and 0.6 to 1.15 for eight in ten. Most bulk selenides read about 0.7, as did Ge₂Sb₂Te₅, the best-measured film, while one laboratory's films and two Te-rich glasses mostly read high. It followed the changes among bulk Ge–Ga–Se glasses, but among like tellurides it did worse than assuming none. Other temperatures are unchecked, and many such glasses soften or crystallise below 600 K.", "at_300_k_w_per_m_k": 0.164, "along_x_y_and_z_at_300_k_w_per_m_k": [0.163, 0.175, 0.153], "by_temperature_w_per_m_k": {"100 K": 0.146, "150 K": 0.156, "200 K": 0.16, "250 K": 0.162, "300 K": 0.164, "400 K": 0.165, "500 K": 0.165, "600 K": 0.166}}, "dielectric_response": {"method": "Perturbation theory in r²SCAN+rVV10 by our DFT code, on one shifted k-point, with the ions' part from the harmonic modes at Γ. One soft mode can dominate that part in a cell.", "known_error": "These weren't checked against measurements, and defect levels in a quenched cell's gap can inflate them. In 99 chalcogenide cells the electronic constant was a median 6% above that of a method in VASP, and the static one 9%. In this cell, the program warned that the k-points may be too few for this response.", "electronic_dielectric_constant": 11.2, "static_dielectric_constant": 17.9, "mean_born_charges_e": {"As": 0.23, "Ge": 2.16, "Se": -1.48}}, "run_times": ["r²SCAN+rVV10 relaxation, perturbation theory with a field and Allen–Feldman sums in our DFT code (100 atoms): 1,192 s on 16 vCPUs (Intel Xeon)."]}